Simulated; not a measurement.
{"formula": "BaInSn4", "space_group": "Immm", "property": "orbital make-up of the electronic states", "method": {"name": "r²SCAN, with Löwdin's projections of the states", "program": "our DFT code", "known_error": "In our tests on 61 crystals, our DFT code and VASP agreed within 0.05 eV on a centre and 1 point on a share nine times in ten, but another choice of orbitals often changes a share by 10 to 60% of itself, and typically moves a centre by 0.1 eV, or by 0.3 for an early metal's d and 0.7 for a metal's p."}, "notes": ["Our DFT code projects the states on free atoms' orbitals, made orthogonal by Löwdin's method, and our own script averages over energy, so counts and shares are approximate.", "A shell's centre is the mean energy of the middle 80% of its filled states, over all its element's atoms, and its marks are the means around their 10% and 90% points. Its count includes its share of the bonds, so a formally empty shell has one too.", "Energies are from the Fermi level, and states are counted down to −17 eV. A shell may have gaps between its marks, so its centre is a mean and needn't be a level. Weight in a distant band can pull a mark far out, and the centre too.", "Densities of states are of both spins, and are converged to about 5%, except beside narrow peaks and in dips. Those at the Fermi level are averaged over about 0.1 eV, so beside a steep edge they take in its tail.", "The rest of the states lies in shells that aren't named, such as most elements' outer s, or in no orbital, as between the atoms. Most metals' empty p shells aren't projected on, so their neighbours' counts and shares take in part of that weight.", "The empty d shell of Ba is projected on for the shares, and not for the counts.", "The d shell of Ba is wide enough to take in part of the neighbours' states, so its weight at the Fermi level can be too high.", "These states are calculated without spin–orbit coupling, which would split Ba 5p, In 5p and Sn 5p.", "The remaining notes are on the crystal's structure and ground state.", "r²SCAN puts grey tin, the reference for Sn, about 0.1 eV per atom too far below white tin, the metal (against the real difference in Mehl et al., arXiv:2010.07168). So a metal's formation energy can be about 0.1 eV too high for each Sn atom, as our fit to measured intermetallics also finds, with a wide scatter. That changes its energy above the hull only where elemental Sn is a competing phase."], "values": {"filled_shells": {"Ba 5p": {"electrons_per_atom": 6.0, "centre_eV": -13.88, "lower_mark_eV": -14.0, "upper_mark_eV": -13.6}, "In 5s": {"electrons_per_atom": 1.5, "centre_eV": -4.56, "lower_mark_eV": -8.2, "upper_mark_eV": -0.9}, "In 5p": {"electrons_per_atom": 1.7, "centre_eV": -3.72, "lower_mark_eV": -9.1, "upper_mark_eV": -0.6}, "Sn 5s": {"electrons_per_atom": 1.5, "centre_eV": -7.0, "lower_mark_eV": -9.5, "upper_mark_eV": -2.9}, "Sn 5p": {"electrons_per_atom": 2.7, "centre_eV": -2.61, "lower_mark_eV": -7.2, "upper_mark_eV": -0.7}}, "states_at_the_fermi_level_per_eV_per_atom": 0.34, "mean_states_per_eV_per_atom_in_ranges_from_the_fermi_level": {"−1.5 to 0 eV": 0.51, "−0.3 to 0 eV": 0.33, "0 to 0.3 eV": 0.39, "0 to 1.5 eV": 0.46}, "shares_at_the_fermi_level_percent": {"Sn 5p": 52, "Ba 5d": 19, "In 5p": 12, "Sn 5s": 10, "In 5s": 4, "the rest": 3}, "states_at_the_fermi_level_per_eV_per_atom_of_its_element": {"Ba 5d": 0.39, "In 5s": 0.081, "In 5p": 0.24, "Sn 5s": 0.052, "Sn 5p": 0.27}}, "structure": {"cell": {"a": 4.552, "b": 7.422, "c": 11.025}, "sites": [["Ba", "2a", 0, 0, 0], ["In", "2d", 0.5, 0, 0.5], ["Sn", "8l", 0, 0.1983, 0.3298]], "relaxed_in": "r²SCAN", "starting_structure": "a calculated one from the Alexandria database"}, "ground_state": {"method": "r²SCAN", "program": "our DFT code", "energy_above_hull_meV_per_atom": 45, "magnetic_order": "none"}, "notes_on_the_results": {"notes": ["Within 1.5 eV of the Fermi level the density of states, per eV and atom and averaged over about 0.1 eV, is highest (0.67) at the lower end of that range. Within 1.5 eV of the Fermi level it is lowest (0.32) at −0.10 eV."]}, "run_times": {"this_property": ["Our DFT code, r²SCAN single point with density of states, 2 runs (6 atoms, 9×9×9 k-mesh, 17×17×17 k-mesh for the density of states): 38 to 43 s each on 16 vCPUs (AMD EPYC).", "Of these, the runs added for the analysis of the shells (methods run: r²SCAN) used 10 vCPU-minutes.", "Of these, the runs added for the analysis of the Fermi level (methods run: r²SCAN) used 11 vCPU-minutes.", "A calculation may also rest on runs that weren't added for it."]}}